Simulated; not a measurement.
{"formula": "LaPtAg", "space_group": "Cmcm", "property": "relaxed structure and formation energy", "method": {"name": "r²SCAN", "program": "our DFT code", "known_error": "On alloys and other crystals with few anions or none in our tests, it missed measured formation enthalpies by 0.05 eV per atom and volumes by 1.5% on average. Its competing phases and elements may have used any of our builds. Put on one zero, their energies agreed within 0.13 meV per atom in nine of ten, but about one magnetic run in fifty ended in another state."}, "notes": ["A learned potential took the relaxation's first steps, and DFT finished it. No distortion of lower symmetry was looked for, except any that an order of spins or orbitals brings, so the crystal may be unstable against one.", "The values with spin–orbit coupling rest on a further run, with no atom moved. All the others leave it out. In our tests on six compounds, our DFT code and VASP differed by 0.01 eV per atom on average in the coupling's effect on the formation energy.", "The hull is built from a list of measured and predicted phases of these elements, in the same method. Most of those were relaxed by a learned potential and then loosely by DFT, which in a few left the potential's cell as it was.", "In our tests the cohesive energies of 22 transition metals missed by 0.4 eV per atom on average, and a compound carries its elements' errors in proportion.", "The states at the Fermi level are averaged over about 0.1 eV.", "The formation energy is relative to double hcp La, fcc Pt and fcc Ag."], "values": {"formation_energy_eV_per_atom": -0.81, "energy_above_hull_meV_per_atom": 42, "cohesive_energy_eV_per_atom": 4.97, "band_gap_eV": 0.0, "states_at_fermi_level_per_eV_per_atom": 0.51, "unenhanced_sommerfeld_coefficient_mJ_per_K2_per_mol_of_atoms": 1.2, "density_g_per_cm3": 10.44, "volume_Å3_per_atom": 23.44, "magnetic_order": "none", "formation_energy_with_spin_orbit_eV_per_atom": -0.78, "band_gap_with_spin_orbit_eV": 0.0, "states_at_fermi_level_with_spin_orbit_per_eV_per_atom": 0.52, "dimensions_of_bonding": 3, "is_polar": false, "nearest_neighbours_Å": {"Pt–Pt": 2.82, "Pt–Ag": 2.85, "La–Pt": 2.96}, "neighbours": {"La": "6 Pt (4 at 2.96 and 2 at 3.41 Å), 5 Ag (1 at 3.18 and 4 at 3.44 Å) and 2 La at 3.86 Å", "Pt": "2 Pt at 2.82 Å, 1 Ag at 2.85 Å and 6 La (4 at 2.96 and 2 at 3.41 Å)", "Ag": "1 Pt at 2.85 Å, 4 Ag at 3.07 Å and 5 La (1 at 3.18 and 4 at 3.44 Å)"}, "lowest_mixture_of_other_formulas": [{"formula": "LaPt", "space_group": "Cmcm", "share_of_atoms": 0.667, "formation_energy_eV_per_atom": -1.273, "structure_is_from": "the Materials Project"}, {"formula": "Ag", "share_of_atoms": 0.333}], "energy_above_that_mixture_meV_per_atom": 39}, "structure": {"cell": {"a": 3.859, "b": 17.685, "c": 4.121}, "sites": [["La", "4c", 0, 0.1047, 0.25], ["Pt", "4c", 0, 0.4454, 0.25], ["Ag", "4c", 0, 0.2844, 0.25]], "relaxed_in": "r²SCAN", "before_relaxation": {"source": "a calculated one from the Alexandria database", "space_group": "Cmcm", "cell": {"a": 3.888, "b": 17.802, "c": 4.119}, "sites": [["La", "4c", 0, 0.105, 0.25], ["Pt", "4c", 0, 0.4459, 0.25], ["Ag", "4c", 0, 0.285, 0.25]]}}, "notes_on_the_results": {"notes": ["The crystal lies 42 meV per atom above another structure of this formula, one built by analogy with a form of LaPtGa, in space group Pnma. That structure has a formation energy of −0.851 eV per atom and 22.7 Å³ per atom, and is listed with 12 atoms in its primitive cell. On its own mesh of k-points, that structure's gap is zero in r²SCAN.", "The relaxed crystal is itself among the listed phases, one from Alexandria.", "No lower state came from starting with parallel or opposed spins."]}, "run_times": {"relaxation_and_ground_state": ["The learned potential PET-MAD, first guess at the structure, which DFT may not use (6 atoms): 13 s on 4 vCPUs (AMD EPYC).", "Our DFT code, r²SCAN single point, 12 runs: from 8 s (6 atoms, 72 k-points, spin-polarised) to 54 s (12 atoms, 120 k-points, spin-polarised, light settings) on 4 vCPUs, summing to 4.2 min.", "Our DFT code, r²SCAN relaxation (6 atoms, 320 k-points, 6 steps): 20 s on 4 vCPUs (Intel Xeon 6975P-C).", "Our DFT code, r²SCAN single point with band energies (6 atoms, 320 k-points, bands at 281 k-points): 53 s on 4 vCPUs (Intel Xeon Platinum 8375C).", "Our DFT code, r²SCAN single point with density of states (6 atoms, 189 k-points, 1,512-point k-mesh for the density of states): 13 s on 4 vCPUs (Intel Xeon 6975P-C).", "Our DFT code, r²SCAN+SOC single point with density of states (6 atoms, 189 k-points, 1,512-point k-mesh for the density of states): 64 s on 4 vCPUs (Intel Xeon 6975P-C).", "Together these used 28 vCPU-minutes."]}}